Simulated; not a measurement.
{"formula": "V2Co3Ru", "space_group": "Cmmm", "property": "Bader charges", "method": {"name": "r²SCAN, with Bader's analysis of the density", "program": "our DFT code", "known_error": "In our tests on over 100 crystals, our DFT code's and VASP's mean charges of an element differed by 0.01 e in the median, and by about 0.3 e at most, in perchlorates, where our DFT code's match a calculation with all the electrons."}, "notes": ["Sites are numbered by element in the order of the structure's list, and are given only where an element's atoms differ by 0.05 e or more.", "A Bader charge is not an oxidation state: in a salt it's usually smaller, and in an alloy it also counts how the atoms share the space.", "Our own script averages the atoms' charges, and gives any maximum of the density on a bond between two like atoms of a non-metal or metalloid to those atoms.", "Electrons between the atoms, as in an electride, count as an atom's unless the density has a maximum there.", "The remaining notes are on the crystal's structure and ground state.", "r²SCAN puts the magnetic metals Cr, Fe and Co too low in energy beside many of their compounds, so one that has been made can seem unstable, most of all where that element is among its competing phases.", "r²SCAN can give a metal moments that are too large, or that the real one lacks, and can choose the wrong order."], "values": {"mean_charges_e": {"V": 0.98, "Co": -0.43, "Ru": -0.67}, "charges_of_unlike_sites_e": {"Co1": -0.26, "Co2": -0.52}, "mean_basin_volumes_Å3": {"V": 9.7, "Co": 12.2, "Ru": 15.4}}, "structure": {"cell": {"a": 3.649, "b": 11.065, "c": 3.531}, "sites": [["V", "4i", 0, 0.3374, 0], ["Co", "2c", 0.5, 0, 0.5], ["Co", "4j", 0, 0.167, 0.5], ["Ru", "2a", 0, 0, 0]], "relaxed_in": "r²SCAN", "starting_structure": "a calculated one from the Alexandria database"}, "ground_state": {"method": "r²SCAN", "program": "our DFT code", "energy_above_hull_meV_per_atom": 107, "magnetic_order": "antiferromagnetic"}, "run_times": {"this_property": ["Our DFT code, r²SCAN single point with Bader charges (12 atoms, 768 k-points, spin-polarised): 39 s on 16 vCPUs (AMD EPYC)."]}}